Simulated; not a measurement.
{"formula": "Na2Cr2TiS6", "space_group": "C2/m", "property": "lattice thermal conductivity", "of": {"temperature_K": 300}, "method": {"name": "the phonons' Boltzmann equation with three-phonon, four-phonon and isotope scattering but none by spins, and wave-like tunnelling between branches, on forces from r²SCAN", "program": "The DFT code, phono3py 4.13 and FourPhonon 1.3, with our own scripts for the force constants", "known_error": "In our test of r²SCAN near 300 K on 44 crystals that are bonded in three dimensions, it lay typically 13% above single crystals' measured values and 50% above polycrystals', and one in ten was off by a factor of 2. None of those was a metal or a magnet, or held hydrogen."}, "notes": ["The crystal is taken as perfectly ordered, and any mixing of its elements on one kind of site, as in a solid solution, would usually lower the conductivity, and greatly if their masses differ widely.", "The conductivity is a mean over directions, for the perfect lattice as it is at 0 K, whether or not that survives to this temperature.", "The force constants were fitted to the forces in 64 randomly displaced supercells, with Born charges found by perturbation theory with PBEsol+U, on the crystal as relaxed in that, with a U of 2.8 eV on Cr.", "The forces are those of the antiferromagnetic state that was calculated, at 0 K. Heat that the spins carry is left out, and so is their scattering of phonons. That scattering would lower the lattice's part, above all where the spins are disordered. In our test at 300 K, MnF₂, MnO and MnTe, and NiO and Fe₂O₃ with a U, came out at 0.7 to 1.4 times their measured conductivities, but Cr₂O₃ at 3.4 times.", "The strongest bonds set the cubic forces' share, which says little of a loosely held atom.", "The carriers' medians are weighted by the heat that each mode carries, and that of the free path needn't be the product of the other two. These medians follow whichever modes still carry the heat, so more scattering can raise them.", "The carriers' speed along a direction is only its part that way, and the figures that name no direction are of the mean.", "Branches are counted from the lowest at each wavevector.", "The phonons' mesh has 810 wavevectors, and a listed mode's share of the heat is that of all its equivalent wavevectors together. The modes nearest Γ also stand for the longer waves that the mesh misses, so their shares, and those of the lowest frequencies, depend on the mesh.", "Tunnelling between branches is in the conductivity, and is left out of the shares of the heat and of the medians.", "An element's sites are numbered in the order in which the structure lists them.", "The heat capacity and the diffusivity too are the vibrations' alone.", "Wavevectors q are in the reciprocal axes of the conventional cell.", "The remaining notes are on the crystal's structure and ground state.", "r²SCAN can choose the wrong magnetic order, or give one to a crystal that really has none."], "caution": "The crystal's structure or ground state is in some doubt; see the notes after the results.", "structure": {"cell": {"a": 6.066, "b": 10.448, "c": 6.987, "beta": 106.52}, "sites": [["Na", "4g", 0, 0.1668, 0], ["Cr", "4h", 0, 0.3342, 0.5], ["Ti", "2c", 0, 0, 0.5], ["S", "4i", 0.2675, 0, 0.2967], ["S", "8j", 0.2343, 0.1683, 0.7006]], "relaxed_in": "r²SCAN", "starting_structure": "a calculated one from the Alexandria database"}, "values": {"conductivity_W_per_m_K": 3.2, "conductivity_by_axis_W_per_m_K": {"a": 4.6, "b": 3.8, "c": 1.6}, "principal_conductivities_W_per_m_K": [1.4, 3.8, 4.6], "isotopically_pure_conductivity_W_per_m_K": 3.3, "conductivity_in_100_nm_grains_W_per_m_K": 2.5, "conductivity_by_axis_within_one_100_nm_grain_W_per_m_K": {"a": 3.4, "b": 3.0, "c": 1.3}, "frequency_below_which_heat_is_carried_in_100_nm_grains_cm-1": {"50%": 80, "90%": 202}, "percent_of_heat_by_the_lowest_three_branches_in_100_nm_grains": 69, "lattice_thermal_diffusivity_mm2_per_s": 1.7, "isochoric_heat_capacity_MJ_per_m3_K": 1.93, "heat_carriers": {"median_free_path_nm": 16, "median_speed_km_per_s": 3.0, "median_lifetime_ps": 5.1, "percent_of_heat_capacity_that_carries_half_the_heat": 1.2}, "heat_carriers_along_the_best_direction": {"median_speed_km_per_s": 2.7, "median_lifetime_ps": 5.2, "percent_of_heat_capacity_that_carries_half_the_heat": 0.67}, "heat_carriers_along_the_worst_direction": {"median_speed_km_per_s": 1.5, "median_lifetime_ps": 5.7, "percent_of_heat_capacity_that_carries_half_the_heat": 0.64}, "frequency_below_which_heat_is_carried_cm-1": {"50%": 70, "90%": 170}, "percent_of_heat_by_frequency_cm-1": {"0 to 50": 31, "50 to 100": 42, "100 to 150": 14, "150 to 200": 5, "200 to 250": 1, "250 to 300": 3, "over 300": 4}, "percent_of_heat_by_branch": {"1": 20, "2": 23, "3": 34, "4": 2, "5": 2, "6": 3, "7 to 33": 17}, "modes_that_carry_the_most_heat": [{"branch": 3, "at": "q = (1/9, 0, 0)", "equivalent_wavevectors": 2, "frequency_cm-1": 39, "speed_km_per_s": 6.3, "lifetime_ps": 40, "percent_of_heat": 4.9}, {"branch": 3, "at": "q = (0, 1/5, 0)", "equivalent_wavevectors": 2, "frequency_cm-1": 40, "speed_km_per_s": 6.1, "lifetime_ps": 24, "percent_of_heat": 2.9}, {"branch": 3, "at": "q = (1/9, 1/5, −1/9)", "equivalent_wavevectors": 4, "frequency_cm-1": 56, "speed_km_per_s": 6.0, "lifetime_ps": 15, "percent_of_heat": 2.8}, {"branch": 2, "at": "q = (1/9, 0, −1/9)", "equivalent_wavevectors": 2, "frequency_cm-1": 23, "speed_km_per_s": 3.5, "lifetime_ps": 67, "percent_of_heat": 2.5}, {"branch": 3, "at": "q = (1/9, 1/5, 0)", "equivalent_wavevectors": 4, "frequency_cm-1": 58, "speed_km_per_s": 6.2, "lifetime_ps": 9.2, "percent_of_heat": 1.9}, {"branch": 2, "at": "q = (0, 1/5, 1/9)", "equivalent_wavevectors": 4, "frequency_cm-1": 28, "speed_km_per_s": 3.9, "lifetime_ps": 17, "percent_of_heat": 1.3}, {"branch": 2, "at": "q = (1/9, 1/5, 0)", "equivalent_wavevectors": 4, "frequency_cm-1": 34, "speed_km_per_s": 3.8, "lifetime_ps": 17, "percent_of_heat": 1.2}, {"branch": 3, "at": "q = (0, 1/5, 1/9)", "equivalent_wavevectors": 4, "frequency_cm-1": 45, "speed_km_per_s": 5.6, "lifetime_ps": 7.0, "percent_of_heat": 1.1}], "heat_capacity_weighted_anharmonic_linewidth_percent_of_frequency": 2.3, "cubic_forces_at_classical_thermal_displacements_percent_of_harmonic": 19, "four_phonon_percent_of_heat_carrying_phonons_scattering": 11, "tunnelling_percent_of_conductivity": 10}, "ground_state": {"method": "r²SCAN", "program": "dft", "energy_above_hull_meV_per_atom": 0, "magnetic_order": "antiferromagnetic"}, "notes_on_the_results": {"notes": ["The direction of the lowest principal value lies 2° from the normal to a and b.", "The conductivity would be 12% higher without four-phonon scattering, and unchanged in the relaxation-time approximation.", "Our own correction for the longest sound waves, which phono3py's mesh samples poorly, gives 11% of the conductivity.", "The grains' walls are taken to scatter every phonon. The conductivity in grains includes 0.33 W/(m K) of tunnelling, which was calculated again with the walls' scattering added to the modes' widths. The values by axis within one grain include tunnelling.", "Tunnelling isn't calculated again for the mean values without four-phonon scattering and with one isotope of each element, but is held at 0.33 W/(m K).", "By the fitted force constants, the lowest optical mode at Γ is 111 cm⁻¹, moving the atoms mostly along a, with 60% of its kinetic energy on Na, 29% on Ti and 11% on S; and the lowest mode of the waves that double the cell, at q = (0, 0, 1/2), is 42 cm⁻¹, moving the atoms mostly along a, with 49% of its kinetic energy on S (30% on S2 and 19% on S1), 27% on Cr and 24% on Ti. A mode can be low because its atoms are heavy, so these shares needn't show which atom is held most loosely.", "A separate calculation of its harmonic spectrum, by frozen waves, found no imaginary mode at its own wavevectors.", "The remaining notes are on the crystal's structure and ground state.", "Without a U, the gap in r²SCAN of a compound with moments on an open d shell can be several times too narrow."]}, "run_times": {"this_property": ["Drawing of randomly displaced supercells: 2 s on 4 vCPUs (AMD EPYC).", "r²SCAN single point, 68 runs (spin-polarised): from 15 s (88 atoms, 3 k-points) to 2.7 min (110 atoms, 2×2×2 k-mesh) on 16 vCPUs, summing to 56 min.", "PBEsol+U single point (22 atoms, 30 k-points, spin-polarised): 31 s on 4 vCPUs (Intel Xeon).", "PBEsol+U single point, 2 runs (22 atoms, spin-polarised): 10 s (96 k-points) and 14 s (90 k-points) on 16 vCPUs.", "PBEsol+U relaxation (22 atoms, 54 k-points, spin-polarised, 5 steps): 27 s on 16 vCPUs (Intel Xeon).", "PBEsol+U single point with band energies, 3 runs (22 atoms, 90 k-points, spin-polarised): from 24 s (bands at 15 k-points) to 51 s (bands at 105 k-points) on 16 vCPUs (Intel Xeon), summing to 1.7 min.", "PBEsol+U DFPT permittivity and Born charges with their ground state (22 atoms, 60 k-points, further k-points of its own for the field's response, spin-polarised): 7.7 min on 16 vCPUs (Intel Xeon).", "phono3py and FourPhonon, phonon Boltzmann transport with three-phonon scattering and randomly sampled four-phonon processes, after a fit of force constants to given forces (11 atoms, 810 three-phonon q-points): 8.7 min on 16 vCPUs (AMD EPYC).", "Together these used 20 vCPU-hours."]}}